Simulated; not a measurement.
{"formula": "KSbO3", "space_group": "R-3", "property": "quasiparticle band gap", "method": {"name": "G₀W₀ from r²SCAN, without phonons or spin–orbit coupling, but for the values that name the coupling", "program": "dft", "known_error": "In our tests on 25 oxides such as SnO₂, CaO and LaAlO₃, G₀W₀ from r²SCAN missed 12 measured band gaps by 0.4 eV on average, either way, and lay 0.3 above 13 edges of absorption."}, "notes": ["For the gap with spin–orbit coupling, each band edge is moved as the coupling moves it in r²SCAN.", "Excitons absorb light below this gap: by some tens of meV in a covalent semiconductor, by up to several tenths of an eV in an oxide, and by 1 to 4 eV where molecular ions or separate groups, such as NO₂⁻ or VO₄³⁻, hold them.", "The DFT code gives the quasiparticle levels, and our own scripts extrapolate them in plane waves and k-points and interpolate them onto a denser mesh of k-points.", "Coordinates of k are in the reciprocal axes of the conventional cell.", "The remaining notes are on the crystal's structure and ground state.", "A real form can lie above another if it is made at high pressure or temperature. DFT can also misrank two forms, as r²SCAN puts rutile above anatase, and hcp Co above bcc."], "caution": "The crystal's structure or ground state is in some doubt; see the notes after the results.", "structure": {"cell": {"a": 5.397, "c": 18.313}, "sites": [["K", "6c", 0, 0, 0.1416], ["Sb", "6c", 0, 0, 0.336], ["O", "18f", 0.0049, 0.4, 0.9379]], "relaxed_in": "r²SCAN", "starting_structure": "a calculated one from the Materials Project"}, "values": {"band_gap_eV": 5.58, "gap_type": "indirect", "valence_top_at": "near k = (0.32, −0.18, 0.77)", "conduction_bottom_at": "Γ", "least_direct_gap_eV": 5.8, "least_direct_gap_at": "Γ", "numerical_error_eV": 0.06, "quasiparticle_weight_at_valence_top": 0.77, "quasiparticle_weight_at_conduction_bottom": 0.84, "gap_between_the_same_states_in_r²SCAN_eV": 3.6, "gap_between_the_same_states_with_bare_exchange_eV": 12.7, "band_gap_with_spin_orbit_eV": 5.59, "valence_top_with_spin_orbit_at": "near k = (0.33, −0.21, 0.67)", "least_direct_gap_with_spin_orbit_eV": 5.8}, "ground_state": {"method": "r²SCAN", "program": "dft", "energy_above_hull_meV_per_atom": 6, "band_gap_eV": 3.6, "band_gap_with_spin_orbit_eV": 3.6, "magnetic_order": "none"}, "notes_on_the_results": {"notes": ["On 36 k-points, with the screening and the empty bands cut off at 100 eV, G₀W₀'s gap is an unconverged 5.31 eV. Extrapolating the mesh, from 16 and 36 points, changes that by 0.00 eV. Extrapolating the basis, by runs with harder PAW files and cutoffs of up to 260 eV on a coarser mesh, and by a remainder that is fitted to higher cutoffs in small cells, changes it by +0.27 eV. An edge lies between the mesh's points, where the correction is interpolated. The numerical error is about ±0.06 eV, mostly from the basis.", "Spin–orbit coupling changes r²SCAN's gap by under 0.02 eV.", "The remaining notes are on the crystal's structure and ground state.", "The crystal lies 6 meV per atom above another structure of this formula, a measured one (COD 1011292) in space group Pn-3."]}, "run_times": {"this_property": ["G₀W₀@r²SCAN quasiparticle energies with their ground state, 6 runs (10 atoms): from 7 s (4 k-points, 392 bands, 100 eV screening cutoff) to 30 s (4 k-points, 1,514 bands, 260 eV screening cutoff) on 4 vCPUs (AMD EPYC), summing to 90 s.", "r²SCAN single point with band energies, 2 runs (10 atoms, 81 k-points): 5 s (bands at 2 k-points) and 10 s (bands at 6 k-points) on 4 vCPUs (Intel Xeon).", "r²SCAN+SOC single point with band energies (10 atoms, 81 k-points, with a search for the band edges over many further k-points): 23 s on 4 vCPUs (Intel Xeon 6975P-C).", "Together these used 8.5 vCPU-minutes."]}}